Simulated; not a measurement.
{"property": "how strain changes a hop's barrier", "host": "diamond", "formula": "C", "defect": "an interstitial B", "symbol": "B_i", "method": "Plane-wave PAW DFT, in a supercell of 256 sites with one k-point away from Γ, Gaussian smearing of 0.01 eV and no symmetry, at 0 K and without vibrations, dispersion or spin–orbit coupling. The starts are the lowest form and the highest saddle of the lowest path for long-range travel that a search with elastic bands had found in r²SCAN, without strain and with an older build. r²SCAN relaxed the atoms to 0.005 eV/Å without strain, and to 0.01 at each strain of the series. The saddle, to twice those forces, came from a minimum-mode search that tested its curvature and order once but not its ends, and was mostly followed by relaxations across that mode and our own Newton steps along it. HSE06 and PBEsol each moved the atoms again, without strain. Each method has its own lattice and elastic constants, and its cutoff's middle is 450 eV in r²SCAN, 390 eV in HSE06 and 390 eV in PBEsol. Each relaxed cell was searched for lower electronic states, with an open shell's net spin held. A strained one starts from the unstrained structure and magnetic order, so another form may come lower under strain. Dipoles come from the stress less the perfect supercell's, averaged over the defect's own symmetry. Charged formation energies have Kumagai and Oba's correction, with r²SCAN's static permittivity and its slope in the strain. Their dipoles take the band edge's own slope, in place of the program's estimated offset. A barrier is a plain difference of energies.", "known_error": "This kind missed its check against measurements. The main methods missed five measured migration volumes, all small, by 93% of their mean size on average. Only one was in a host with a gap, germanium, where r²SCAN has the right sign but over twice the size. No saddle's anisotropy was checked. A migration volume can depend on the supercell's size, mostly in oxides and Ge. In r²SCAN a larger supercell changed 13 of 77 migration volumes by over 10% and 0.5 Å³, with a median of 19% among those. Ten of them were among the 32 in oxides, and two among the five in Ge.", "definitions": "Strain and stress are positive in tension. The conventional cell's a lies along x and its b in the plane of x and y, and tensors are listed as xx, yy, zz, yz, xz and xy. The elastic dipole is minus the formation energy's slope in the strain, with the atoms' chemical potentials fixed. The relaxation volume is that energy's slope in the pressure, where 1 Å³ is 6.24 meV/GPa. It's the crystal's change of volume at a fixed number of sites. An atom's listed neighbours are only its nearest, and may leave out bonds that are over about a tenth longer. A charged defect's values depend on where its electrons go, and have the Fermi level tied to the valence band's top unless they name the conduction band. Where a strain splits either edge, dipoles and slopes take its mean. The barrier is the saddle's energy over the lowest form's, which needn't lie beside it, and leaves out the defect's formation. The migration dipole is the saddle's less the mean over the lowest form's orientations, and a positive migration volume means that pressure raises the barrier. Under biaxial strain the crystal is a film on the named plane with a free face, and under uniaxial stress a bar along the named direction with free sides, both by linear elasticity. Slopes are for the printed orientation under each equivalent plane or direction. The series takes at each sign the one that lowers the energy most, as if the defect could turn, and does so for the form and the saddle separately, so it gives the easiest copy of this hop, which needn't be enough for long-range travel. The barrier's slopes hold only while a strain splits the lowest form's orientations by less than kT.", "notes": ["In its lowest form the added B has taken a site of C, and the lattice nearby has made room for the C that it ousted.", "This charge needn't be the stable one at a given Fermi level.", "The series changes the barrier by more than the margin at which the search met another form. No such rival was strained, so at the larger strains this needn't be the barrier to travel.", "At a biaxial strain of -2% in r²SCAN, the saddle may have changed its form, as an atom moved 0.26 Å and its energy is 188 meV higher than the stresses account for."], "host_crystal": {"space_group": "Fd-3m", "a_b_c_Å": {"r²SCAN": [3.56, 3.56, 3.56], "HSE06": [3.545, 3.545, 3.545], "PBEsol": [3.554, 3.554, 3.554]}, "volume_per_atom_Å3": {"r²SCAN": 5.64, "HSE06": 5.57, "PBEsol": 5.61}, "bulk_modulus_GPa": {"r²SCAN": 451, "HSE06": 471, "PBEsol": 451}, "elastic_constants_in_r²SCAN_GPa": {"C11": 1113, "C12": 120, "C44": 588}, "band_gap_eV": {"r²SCAN": 4.36, "HSE06": 5.33, "PBEsol": 4.03}, "gap_under_pressure_meV_per_GPa": {"r²SCAN": 5.1, "HSE06": 5.3, "PBEsol": 5.0}}, "lowest_form": {"charge": -1, "net_spin_μB": 2, "structure_in_r²SCAN": {"point_group_within_0.04_Å": "m", "in_words": "One B has 4 C at 1.60 to 1.62 Å, and lies on a site of C, which in the perfect crystal has 4 neighbours at a mean 1.54 Å. One C has 3 C at 1.30 to 1.41 Å, and lies 0.64 Å from a site of C, which in the perfect crystal has 4 neighbours at a mean 1.54 Å. One C has 3 C at 1.30 to 1.41 Å, and lies 0.66 Å from a site of C, which in the perfect crystal has 4 neighbours at a mean 1.54 Å. The largest moments, in μB, are 0.54 on C and 0.54 on C.", "nearest_atoms_Å": ["C -0.57 -0.65 -0.57", "C -0.60 0.65 -0.60", "B 1.17 0.01 1.17", "C -1.53 1.11 -1.53", "C -1.51 -1.12 0.37", "C 0.34 1.12 0.34", "C 0.37 -1.12 -1.51", "C 2.10 -0.93 0.27", "C 0.27 -0.93 2.10", "C 2.10 0.91 2.10"]}, "Bader_charges_and_volumes_in_r²SCAN": "B +1.97 e and 2.0 Å³; C -0.11 e and 5.5 Å³; C -0.10 e and 5.5 Å³", "elastic_dipole_eV": {"r²SCAN": [20.8, 65.4, 20.8, -1.4, -0.3, -1.4], "HSE06": [21.6, 65.7, 21.6, -1.4, -0.3, -1.4], "PBEsol": [20.6, 62.4, 20.6, -1.6, -0.3, -1.6]}, "relaxation_volume_Å3": {"r²SCAN": 12.7, "HSE06": 12.4, "PBEsol": 12.3}, "relaxation_volume_with_the_Fermi_level_at_the_conduction_band_Å3": {"r²SCAN": 11.9, "HSE06": 11.5, "PBEsol": 11.5}}, "saddle": {"charge": -1, "net_spin_μB": 2, "structure_in_r²SCAN": {"point_group_within_0.04_Å": "1", "in_words": "One B lies between the sites, with 4 C at 1.39 to 1.70 Å. One C has 2 C at 1.38 to 1.43 Å and 1 B at 1.39 Å, and lies 0.55 Å from a site of C, which in the perfect crystal has 4 neighbours at a mean 1.54 Å. The host's other largest moves are C by 0.42 Å. The largest moments, in μB, are 0.47 on C, 0.35 on C and 0.16 on B.", "nearest_atoms_Å": ["C -0.13 -0.01 0.69", "B 0.13 0.01 -0.69", "C 0.73 -0.94 1.25", "C 0.63 1.34 -0.87", "C -1.09 0.93 1.17", "C -1.13 -0.87 -0.97", "C 1.53 -0.12 -1.63"]}, "Bader_charges_and_volumes_in_r²SCAN": "B +1.92 e and 1.9 Å³; C -0.70 e and 6.6 Å³", "elastic_dipole_eV": {"r²SCAN": [10.4, 40.6, 50.7, -2.6, 11.0, -8.0], "HSE06": [10.9, 40.7, 50.7, -2.6, 11.3, -8.1], "PBEsol": [10.3, 40.8, 46.8, -2.7, 11.0, -8.8]}, "relaxation_volume_Å3": {"r²SCAN": 12.0, "HSE06": 11.6, "PBEsol": 11.6}, "relaxation_volume_with_the_Fermi_level_at_the_conduction_band_Å3": {"r²SCAN": 11.2, "HSE06": 10.8, "PBEsol": 10.8}}, "hop": {"largest_moves_between_its_ends": "B by (-0.9, -0.2, 0.2) Å", "barrier_eV": {"r²SCAN": 4.04, "HSE06": 4.06, "PBEsol": 3.55}, "migration_dipole_eV": {"r²SCAN": [-25.3, 4.9, 15.0, -2.6, 11.0, -8.0], "HSE06": [-25.4, 4.4, 14.4, -2.6, 11.3, -8.1], "PBEsol": [-24.3, 6.2, 12.3, -2.7, 11.0, -8.8]}, "migration_volume_Å3": {"r²SCAN": -0.6, "HSE06": -0.7, "PBEsol": -0.7}, "slopes_of_the_barrier": {"meV_per_%_of_biaxial_strain": {"(0 0 1)": {"r²SCAN": 236, "HSE06": 244, "PBEsol": 213}, "(0 1 0)": {"r²SCAN": 114, "HSE06": 121, "PBEsol": 137}, "(1 0 0)": {"r²SCAN": -254, "HSE06": -249, "PBEsol": -249}}, "meV_per_%_of_strain_under_uniaxial_stress": {"[1 1 0]": {"r²SCAN": 198, "HSE06": 203, "PBEsol": 194}, "[1 -1 0]": {"r²SCAN": 35, "HSE06": 39, "PBEsol": 16}, "[1 0 -1]": {"r²SCAN": 168, "HSE06": 174, "PBEsol": 179}, "[0 1 1]": {"r²SCAN": -99, "HSE06": -97, "PBEsol": -95}, "[1 0 1]": {"r²SCAN": -56, "HSE06": -54, "PBEsol": -44}, "[0 1 -1]": {"r²SCAN": -152, "HSE06": -150, "PBEsol": -151}}}, "classical_rates_with_an_assumed_prefactor_of_1e13_per_s": {"at_400_°C": {"log10_of_hops_per_s": {"r²SCAN": -17.2, "HSE06": -17.4, "PBEsol": -13.6}, "factor_at_1_GPa_of_pressure": {"r²SCAN": 1.1, "HSE06": 1.1, "PBEsol": 1.1}, "range_of_the_methods_in_decades": 3.9}, "at_1000_°C": {"log10_of_hops_per_s": {"r²SCAN": -3.0, "HSE06": -3.1, "PBEsol": -1.1}, "factor_at_1_GPa_of_pressure": {"r²SCAN": 1.0, "HSE06": 1.0, "PBEsol": 1.0}, "range_of_the_methods_in_decades": 2.0}}}, "agreement_of_the_methods": "Each of the defect's volumes and slopes has 3 methods. Of the 14 that aren't close to zero, they agree on every sign, and their range is a median 4% of the largest size.", "series_in_r²SCAN": {"hydrostatic_pressure": {"volume_change_%": [-1.5, 0.0, 1.5], "pressure_GPa": [6.97, 0.0, -6.56], "lowest_form": {"mean_distance_from_B_to_its_4_nearest_C_Å": [1.595, 1.603, 1.612]}, "saddle": {"mean_distance_from_B_to_its_2_nearest_C_Å": [1.408, 1.413, 1.417]}, "barrier_eV": [4.008, 4.035, 4.061]}, "biaxial_strain_on_(0 0 1)_unless_another_is_named": {"strain_%": [-2.0, -1.0, 0.0, 1.0, 2.0], "stress_GPa": [-26.07, -12.54, 0.0, 11.62, 22.38], "volume_change_per_unit_strain": 1.78, "lowest_form": {"plane": ["(0 1 0)", "(0 1 0)", null, "(0 0 1)", "(0 0 1)"], "mean_distance_from_B_to_its_4_nearest_C_Å": [1.584, 1.594, 1.603, 1.614, 1.625]}, "saddle": {"plane": ["(0 0 1)", "(0 0 1)", null, "(1 0 0)", "(1 0 0)"], "mean_distance_from_B_to_its_2_nearest_C_Å": [1.401, 1.408, 1.413, 1.419, 1.426]}, "barrier_eV": [4.553, 4.164, 4.035, 3.961, 3.884]}, "uniaxial_stress_along_[1 1 0]_unless_another_is_named": {"strain_%": [-1.0, 0.0, 1.0], "stress_GPa": [-12.3, 0.0, 11.54], "volume_change_per_unit_strain": 0.88, "lowest_form": {"direction": ["[1 0 1]", null, "[1 -1 0]"], "mean_distance_from_B_to_its_4_nearest_C_Å": [1.599, 1.603, 1.61]}, "saddle": {"direction": ["[1 1 0]", null, "[0 1 -1]"], "mean_distance_from_B_to_its_2_nearest_C_Å": [1.409, 1.413, 1.414]}, "barrier_eV": [4.017, 4.035, 3.987]}}, "run_times": ["r²SCAN relaxation and search for lower states of the perfect supercell, in the DFT code (256 atoms): 114 s on 8 vCPUs (AMD EPYC).", "r²SCAN relaxation and search for lower states, in the DFT code (257 atoms): 478 s on 8 vCPUs (AMD EPYC).", "r²SCAN relaxations and searches for lower states under strain of the perfect supercell, in the DFT code, 8 runs (256 atoms): 117 to 241 s each on 8 vCPUs (AMD EPYC).", "r²SCAN relaxations and searches for lower states under strain, in the DFT code (257 atoms): 1,394 s on 8 vCPUs (AMD EPYC).", "r²SCAN saddle search and search for lower states, in the DFT code (257 atoms): 1,814 s on 8 vCPUs (AMD EPYC).", "r²SCAN saddle searches and searches for lower states under strain, in the DFT code (257 atoms): 3,638 s on 8 vCPUs (AMD EPYC).", "HSE06 relaxation and search for lower states of the perfect supercell, in the DFT code (256 atoms): 571 s on 8 vCPUs (AMD EPYC).", "HSE06 relaxation and search for lower states, in the DFT code (257 atoms): 31 s on one H200.", "HSE06 saddle search and search for lower states, in the DFT code (257 atoms): 38 s on one H200.", "PBEsol relaxation and search for lower states of the perfect supercell, in the DFT code (256 atoms): 39 s on 8 vCPUs (AMD EPYC).", "PBEsol relaxation and search for lower states, in the DFT code (257 atoms): 149 s on 8 vCPUs (AMD EPYC).", "PBEsol saddle search and search for lower states, in the DFT code (257 atoms): 909 s on 8 vCPUs (AMD EPYC)."]}